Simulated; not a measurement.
{"formula": "BiScO3", "space_group": "C2/c", "property": "Seebeck coefficient against doping and temperature", "of": {"carriers": "holes"}, "method": {"name": "Boltzmann equation at a constant relaxation time, on r²SCAN's bands with spin–orbit coupling", "program": "The DFT code and BoltzTraP2 26.3.1", "known_error": "In our only tests with gaps over 1 eV in r²SCAN, on three oxides and TiCoSb, whose gaps reach 2.2 eV, it fell short of all 14 measured coefficients, typically by a third. Our checks add no k-points between the lines that a note describes, so a value can occasionally be off by several times what they show, above all where many bands cross near an edge, as in a supercell."}, "notes": ["Each mass is that of one parabolic band with as many holes and the same conductivity or Seebeck coefficient.", "The values without an axis are for grains of all orientations side by side. In so low a symmetry the axes are the conductivity's principal ones, which are found anew at each doping and temperature.", "While one sign of carrier conducts, the coefficient depends on how the relaxation time changes with energy, and not on its length. The second set of values has scattering in proportion to the density of states, which in doped crystals missed measurements by more, nearly always falling short, and sometimes had the wrong sign.", "Doping only moves the Fermi level in the static crystal's bands, which is crude at 10²¹ per cm³. Phonon drag and polarons are left out, and whether the crystal can be so doped or so heated isn't calculated.", "The remaining notes are on the crystal's structure and ground state.", "With spin–orbit coupling a gap in r²SCAN is usually too narrow, so it needn't be nearer the real one than the gap without."], "caution": "Some of these results are doubtful; see the notes after them.", "values": {"net_doping_per_cm3": [1e+18, 1e+19, 1e+20, 1e+21], "seebeck_coefficient_microvolt_per_K": {"300 K": [706, 508, 315, 148], "600 K": [808, 610, 412, 221], "900 K": [848, 650, 451, 255]}, "seebeck_coefficient_with_scattering_by_density_of_states_microvolt_per_K": {"300 K": [613, 415, 221, 69], "600 K": [739, 541, 344, 166], "900 K": [808, 610, 413, 224]}, "seebeck_coefficient_by_axis_microvolt_per_K": {"best conducting": {"300 K": [698, 500, 307, 166], "600 K": [817, 618, 420, 224], "900 K": [850, 652, 453, 255]}, "second": {"300 K": [738, 540, 346, 141], "600 K": [799, 601, 403, 212], "900 K": [839, 640, 442, 246]}, "third": {"300 K": [675, 477, 282, 125], "600 K": [806, 608, 411, 229], "900 K": [858, 659, 461, 267]}}, "conductivity_over_relaxation_time_1e18_per_ohm_m_s": {"300 K": [0.0087, 0.087, 0.84, 6.8], "600 K": [0.0057, 0.057, 0.56, 5.2], "900 K": [0.0046, 0.046, 0.45, 4.3]}, "conductivity_over_relaxation_time_by_axis_1e18_per_ohm_m_s": {"best conducting": {"300 K": [0.01, 0.1, 0.96, 8.6], "600 K": [0.0071, 0.071, 0.71, 6.7], "900 K": [0.0058, 0.058, 0.58, 5.5]}, "second": {"300 K": [0.0091, 0.091, 0.91, 7.5], "600 K": [0.0061, 0.061, 0.6, 5.5], "900 K": [0.0047, 0.047, 0.47, 4.4]}, "third": {"300 K": [0.0069, 0.069, 0.65, 4.2], "600 K": [0.0039, 0.039, 0.38, 3.4], "900 K": [0.0032, 0.032, 0.32, 3.0]}}, "fermi_level_below_the_valence_band_top_eV": {"300 K": [-0.15, -0.09, -0.03, 0.05], "600 K": [-0.37, -0.25, -0.13, 0.0], "900 K": [-0.6, -0.42, -0.25, -0.06]}, "conductivity_mass_in_electron_masses": {"300 K": [3.2, 3.3, 3.4, 4.2], "600 K": [4.9, 4.9, 5.0, 5.4], "900 K": [6.2, 6.2, 6.2, 6.5]}, "seebeck_mass_in_electron_masses": {"300 K": [5.2, 5.2, 5.3, 6.0], "600 K": [5.7, 5.7, 5.7, 5.7], "900 K": [5.2, 5.2, 5.2, 5.1]}, "highest_power_factor_over_relaxation_time_1e10_W_per_m_K2_s": {"300 K": 15, "600 K": 25, "900 K": 28}, "doping_at_that_power_factor_per_cm3": {"300 K": 1e+21, "600 K": 1e+21, "900 K": 1e+21}, "seebeck_coefficient_at_that_power_factor_microvolt_per_K": {"300 K": 151, "600 K": 221, "900 K": 255}, "gap_of_these_bands_eV": 2.95}, "structure": {"cell": {"a": 9.889, "b": 5.834, "c": 10.063, "beta": 108.47}, "sites": [["Bi", "8f", 0.1354, 0.1826, 0.6337], ["Sc", "4c", 0.25, 0.25, 0], ["Sc", "4e", 0, 0.2479, 0.25], ["O", "8f", 0.0809, 0.182, 0.082], ["O", "8f", 0.1474, 0.0317, 0.8344], ["O", "8f", 0.1602, 0.4642, 0.3673]], "relaxed_in": "r²SCAN", "starting_structure": "a calculated one from the Materials Project"}, "ground_state": {"method": "r²SCAN", "program": "dft", "energy_above_hull_meV_per_atom": 25, "magnetic_order": "none"}, "notes_on_the_results": {"notes": ["The bands have a gap of 2.95 eV, against a gap of 3.23 eV without spin–orbit coupling.", "Within 0.3 eV of their top, the valence bands have maxima at the zone-boundary point k = (0.5, 0.5, −0.5) (2 valleys), at the zone-boundary point k = (0.5, 0.5, 0) (2 valleys, 0.13 eV lower), at a point near k = (0.06, 0.47, −0.42) (2 valleys, 0.13 eV lower) and at the zone-boundary point k = (0.5, 0.5, −0.5) (2 valleys, 0.18 eV lower). Here k is in the reciprocal axes of the conventional cell. Valleys with a barrier of under 15 meV between them count as one. Where two bands cross, the interpolation can make the crossing look like a valley.", "The sums count the calculated bands' states within 1.2 eV of the band edges, with BoltzTraP2's limit on the Fermi function's argument (fd._FD_XMAX) set to 60. For the second set, our script finds the mean squared velocity at each energy in bins of 0.005 meV, on up to eight randomly shifted k-meshes.", "BoltzTraP2 interpolated the bands from 529 k-points that symmetry leaves distinct, and misses further points near the edges by about 1 meV. The crystal's lattice planes lie up to 9.5 Å apart, so each k-point near a band edge was put on a line of 12 across the zone, at right angles to those planes. As a check, the sums were repeated with lines of half as many, and with a Fourier series that is smoother from one line to the next, each time with other random shifts. That changes the given tables of Seebeck coefficients and conductivities by 3% or less, with a coefficient's size taken as at least 86 μV/K and at most 500.", "The highest power factor is sought among the dopings of 10¹⁷ to 10²¹ per cm³ that give the coefficient the carriers' own sign, and leave the Fermi level within 0.5 eV of the gap. At 600 and 900 K it is still rising at one of those limits.", "The remaining notes are on the crystal's structure and ground state.", "The crystal's relaxation began in space group Cc with 20 atoms in the primitive cell, and ended within 0.03 Å of the higher symmetry of space group C2/c.", "Without spin–orbit coupling, a wide gap in r²SCAN of an oxide of Bi is typically within about 10% of the measured edge of absorption."]}, "run_times": {"this_property": ["r²SCAN+SOC single point with band energies, 4 runs (20 atoms, 32 k-points): from 61 s (bands at 57 k-points) to 2.6 min (bands at 191 k-points) on 16 vCPUs, summing to 8.0 min.", "BoltzTraP2, band interpolation and Boltzmann transport, 3 runs (20 atoms, 17 bands): from 24 s to 30 s (both of those: 529 irreducible k-points) on 4 vCPUs (AMD EPYC), summing to 82 s.", "BoltzTraP2, band interpolation and search for valleys (20 atoms, 17 bands, 154 irreducible k-points): 2 s on 4 vCPUs (AMD EPYC).", "Together these used 2.2 vCPU-hours."]}}